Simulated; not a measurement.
{"formula": "K3Gd3P4S16", "space_group": "C2/c", "property": "band gap", "method": {"name": "HSE06, without phonons or spin–orbit coupling", "program": "dft", "known_error": "In our tests on 150 semiconductors to which it gave 1 to 4 eV, HSE06 missed the measured gap by 0.3 eV on average, and was up to about 1 eV too narrow in ionic ones."}, "notes": ["The least direct gap is taken within one spin.", "HSE06's band edges were sought on its k-mesh, at points where the ground state's bands lie at or near their edges, and where its own levels pointed to a narrower gap. So a place that symmetry doesn't fix is usually taken from those bands, and is only rough.", "HSE06 with spin–orbit coupling isn't set up here for magnets.", "Coordinates of k are in the reciprocal axes of the conventional cell.", "The remaining notes are on the crystal's structure and ground state.", "r²SCAN+rVV10 can choose the wrong magnetic order, or give one to a crystal that really has none."], "caution": "The crystal's structure or ground state is in some doubt; see the notes after the results.", "structure": {"cell": {"a": 15.991, "b": 11.561, "c": 14.473, "beta": 90.6}, "sites": [["K", "4a", 0, 0, 0], ["K", "8f", 0.2091, 0.1789, 0.338], ["Gd", "4e", 0, 0.7504, 0.25], ["Gd", "8f", 0.1301, 0.3823, 0.0124], ["P", "8f", 0.0817, 0.3164, 0.5228], ["P", "8f", 0.185, 0.1463, 0.8605], ["S", "8f", 0.0068, 0.2626, 0.4161], ["S", "8f", 0.0194, 0.4362, 0.6045], ["S", "8f", 0.0915, 0.0484, 0.8056], ["S", "8f", 0.1113, 0.1826, 0.6071], ["S", "8f", 0.1584, 0.3169, 0.8272], ["S", "8f", 0.1853, 0.3956, 0.4729], ["S", "8f", 0.1863, 0.1329, 0.0015], ["S", "8f", 0.2012, 0.3985, 0.189]], "relaxed_in": "r²SCAN+rVV10", "starting_structure": "a calculated one from the Materials Project"}, "values": {"band_gap_eV": 3.4, "gap_type": "indirect", "valence_top_at": "near k = (0.29, 0.17, 0.21)", "conduction_bottom_at": "near k = (0.67, 0, 0.24)", "least_direct_gap_eV": 3.44, "least_direct_gap_at": "near k = (0.29, 0.17, 0.21)", "band_gap_with_spin_orbit_eV": null}, "ground_state": {"method": "r²SCAN+rVV10", "program": "dft", "energy_above_hull_meV_per_atom": 0, "band_gap_eV": 2.6, "magnetic_order": "ferromagnetic", "kind_of_order_is_decided_in_this_method": false}, "notes_on_the_results": {"notes": ["At their nearest, the two edges' k-points lie 0.17 Å⁻¹ apart.", "Both edges belong to the majority spin.", "The remaining notes are on the crystal's structure and ground state.", "The magnetic order is undecided, since the lowest states are too close to rank with confidence."]}, "run_times": {"this_property": ["HSE06 single point with band energies (52 atoms, 4 k-points, bands at 6 k-points, spin-polarised): 91 s on 32 vCPUs (AMD EPYC)."]}}